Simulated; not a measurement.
{"formula": "CaMgSiO4", "space_group": "Pnma", "property": "phonon spectrum", "method": {"name": "harmonic phonons by finite displacements in r²SCAN", "program": "The DFT code for the forces and phonopy 4.13 for the interpolation, with our own scripts for the force constants and sums", "known_error": "In our tests of r²SCAN on insulators without moments, the highest optical frequency at Γ, without any longitudinal shift, was typically 1.3% from the measured one (91 crystals) and the entropy at 298 K 1.2% (62), with nine in ten within about 6 and 4%, but one soft polar mode was 30% too low."}, "notes": ["The force constants are from frozen waves at 12 distinct wavevectors, on a superlattice that is at least 12 Å across.", "The LO–TO splitting is from Born charges and ε∞ found by perturbation theory with r²SCAN.", "The optical frequencies at Γ are without the shift of the longitudinal modes.", "The sums over the modes are given whether or not the crystal survives to each temperature, and leave out anharmonicity and thermal expansion.", "An instability between the calculated wavevectors could be missed, as could a weak one to a uniform strain.", "The Debye temperature is that of a Debye spectrum with the same mean frequency, and can lie far from the usual one, which rests on the sound waves.", "The dispersion's lines are in the reciprocal axes of the conventional cell, and run from Γ up to the wave that doubles the primitive cell. A point with * is interpolated, which is least sure for the lowest branches, and can make a real mode imaginary. At ζ = 0 the longitudinal modes have their shift for that direction.", "Wavevectors q are in the reciprocal axes of the conventional cell.", "The remaining notes are on the crystal's structure and ground state.", "The gap in r²SCAN is typically 20 to 30% too narrow, by our tests."], "caution": "The crystal's structure or ground state is in some doubt; see the notes after the results.", "structure": {"cell": {"a": 11.091, "b": 6.366, "c": 4.815}, "sites": [["Ca", "4c", 0.2236, 0.25, 0.4777], ["Mg", "4a", 0, 0, 0], ["Si", "4c", 0.4194, 0.25, 0.911], ["O", "4c", 0.0518, 0.25, 0.7476], ["O", "4c", 0.4232, 0.25, 0.2469], ["O", "8d", 0.1469, 0.5448, 0.2723]], "relaxed_in": "r²SCAN", "starting_structure": "a measured one from the Crystallography Open Database"}, "values": {"has_imaginary_modes": false, "highest_frequency_cm-1": 1048, "optical_frequencies_at_gamma_cm-1": [94, 121, 143, 148, 165, 169, 173, 198, 199, 200, 202, 202, 205, 216, 217, 238, 243, 244, 258, 259, 261, 271, 271, 272, 278, 279, 302, 305, 306, 308, 310, 316, 318, 324, 326, 336, 336, 361, 364, 371, 375, 395, 396, 404, 405, 410, 413, 438, 444, 448, 451, 476, 481, 506, 511, 517, 525, 530, 559, 571, 576, 583, 586, 591, 599, 818, 825, 826, 827, 849, 854, 874, 874, 882, 889, 898, 951, 953, 959, 966, 966], "highest_longitudinal_frequency_at_gamma_cm-1": 1048, "frequencies_at_zone_boundary_cm-1": {"q = (1/2, 0, 0)": [59, 59, 67, 67, 105, 105, 165, 165, 169, 169, 192, 192, 199, 199, 216, 216, 217, 217, 245, 245, 248, 248, 255, 255, 270, 270, 275, 275, 303, 303, 308, 308, 313, 313, 320, 320, 332, 332, 336, 336, 363, 363, 389, 389, 395, 395, 407, 407, 409, 409, 449, 449, 451, 451, 478, 478, 508, 508, 528, 528, 556, 556, 573, 573, 585, 585, 595, 595, 822, 822, 828, 828, 852, 852, 877, 877, 894, 894, 952, 952, 955, 955, 970, 970], "q = (0, 1/2, 0)": [108, 108, 119, 119, 128, 128, 140, 140, 183, 183, 185, 185, 196, 196, 208, 208, 237, 237, 241, 241, 252, 252, 257, 257, 274, 274, 278, 278, 293, 293, 304, 304, 308, 308, 308, 308, 335, 335, 344, 344, 349, 349, 354, 354, 406, 406, 409, 409, 435, 435, 440, 440, 452, 452, 465, 465, 517, 517, 527, 527, 566, 566, 569, 569, 588, 588, 592, 592, 823, 823, 830, 830, 850, 850, 850, 850, 939, 939, 940, 940, 958, 958, 966, 966], "q = (1/2, 1/2, 0)": [109, 109, 109, 109, 135, 135, 135, 135, 183, 183, 183, 183, 215, 215, 215, 215, 229, 229, 229, 229, 252, 252, 252, 252, 278, 278, 278, 278, 297, 297, 297, 297, 310, 310, 310, 310, 341, 341, 341, 341, 352, 352, 352, 352, 408, 408, 408, 408, 437, 437, 437, 437, 458, 458, 458, 458, 521, 521, 521, 521, 567, 567, 567, 567, 591, 591, 591, 591, 827, 827, 827, 827, 850, 850, 850, 850, 940, 940, 940, 940, 961, 961, 961, 961], "q = (1/2, 0, 1/2)": [127, 127, 147, 147, 149, 149, 152, 152, 165, 165, 181, 181, 200, 200, 210, 210, 218, 218, 226, 226, 235, 235, 236, 236, 240, 240, 275, 275, 288, 288, 292, 292, 309, 309, 313, 313, 315, 315, 339, 339, 345, 345, 346, 346, 409, 409, 427, 427, 449, 449, 452, 452, 477, 477, 481, 481, 502, 502, 520, 520, 533, 533, 562, 562, 572, 572, 603, 603, 831, 831, 833, 833, 863, 863, 878, 878, 878, 878, 890, 890, 985, 985, 1028, 1028], "q = (1/2, 1/2, 1/2)": [136, 136, 136, 136, 167, 167, 167, 167, 187, 187, 187, 187, 198, 198, 198, 198, 225, 225, 225, 225, 245, 245, 245, 245, 270, 270, 270, 270, 285, 285, 285, 285, 293, 293, 293, 293, 330, 330, 330, 330, 341, 341, 341, 341, 412, 412, 412, 412, 457, 457, 457, 457, 484, 484, 484, 484, 512, 512, 512, 512, 539, 539, 539, 539, 583, 583, 583, 583, 832, 832, 832, 832, 862, 862, 862, 862, 904, 904, 904, 904, 1002, 1002, 1002, 1002], "q = (0, 0, 1/2)": [139, 139, 145, 145, 147, 147, 154, 154, 162, 162, 166, 166, 196, 196, 212, 212, 219, 219, 222, 222, 238, 238, 241, 241, 253, 253, 275, 275, 287, 287, 293, 293, 297, 297, 310, 310, 315, 315, 343, 343, 346, 346, 349, 349, 409, 409, 428, 428, 448, 448, 453, 453, 465, 465, 492, 492, 502, 502, 520, 520, 533, 533, 562, 562, 570, 570, 604, 604, 827, 827, 836, 836, 860, 860, 878, 878, 881, 881, 890, 890, 985, 985, 1028, 1028], "q = (0, 1/2, 1/2)": [143, 143, 143, 143, 156, 156, 175, 175, 177, 177, 188, 188, 199, 199, 203, 203, 219, 219, 233, 233, 234, 234, 248, 248, 254, 254, 273, 273, 283, 283, 288, 288, 299, 299, 302, 302, 328, 328, 335, 335, 336, 336, 341, 341, 411, 411, 413, 413, 455, 455, 463, 463, 470, 470, 497, 497, 508, 508, 514, 514, 535, 535, 542, 542, 580, 580, 585, 585, 827, 827, 835, 835, 857, 857, 869, 869, 903, 903, 905, 905, 1000, 1000, 1003, 1003]}, "dispersion_cm-1": {"(ζ, 0, 0)": {"ζ = 0": [0, 0, 0, 94, 123, 143, 148, 165, 169, 173, 198, 199, 199, 202, 205, 205, 216, 217, 238, 243, 245, 258, 259, 261, 271, 271, 272, 278, 302, 305, 306, 308, 310, 316, 318, 324, 326, 335, 336, 336, 361, 364, 371, 395, 396, 404, 404, 405, 410, 413, 444, 448, 451, 458, 476, 481, 506, 511, 525, 530, 554, 559, 571, 576, 583, 586, 592, 599, 818, 826, 827, 829, 849, 854, 874, 882, 889, 898, 951, 952, 953, 959, 966, 973], "ζ = 1/4*": [31, 34, 53, 83, 101, 146, 152, 166, 167, 170, 189, 198, 200, 203, 204, 211, 221, 230, 231, 240, 247, 256, 257, 259, 269, 272, 273, 277, 303, 304, 309, 309, 310, 316, 317, 323, 328, 335, 335, 336, 362, 364, 377, 395, 396, 399, 406, 406, 409, 412, 446, 448, 450, 456, 477, 480, 507, 510, 526, 530, 555, 558, 571, 575, 584, 586, 593, 598, 819, 825, 828, 829, 850, 853, 875, 880, 891, 897, 951, 952, 954, 957, 967, 972], "ζ = 1/2": [59, 59, 67, 67, 105, 105, 165, 165, 169, 169, 192, 192, 199, 199, 216, 216, 217, 217, 245, 245, 248, 248, 255, 255, 270, 270, 275, 275, 303, 303, 308, 308, 313, 313, 320, 320, 332, 332, 336, 336, 363, 363, 389, 389, 395, 395, 407, 407, 409, 409, 449, 449, 451, 451, 478, 478, 508, 508, 528, 528, 556, 556, 573, 573, 585, 585, 595, 595, 822, 822, 828, 828, 852, 852, 877, 877, 894, 894, 952, 952, 955, 955, 970, 970]}, "(0, ζ, 0)": {"ζ = 0": [0, 0, 0, 94, 121, 143, 148, 165, 169, 173, 198, 199, 200, 202, 202, 216, 217, 224, 243, 245, 248, 258, 259, 261, 271, 271, 272, 278, 279, 302, 305, 306, 309, 310, 316, 318, 325, 326, 336, 336, 362, 364, 371, 375, 395, 404, 405, 410, 413, 438, 444, 447, 451, 460, 476, 481, 511, 517, 525, 530, 555, 559, 571, 576, 583, 586, 591, 599, 818, 825, 826, 827, 849, 854, 874, 882, 889, 898, 951, 953, 959, 966, 966, 977], "ζ = 1/4*": [55, 59, 99, 116, 125, 131, 151, 155, 156, 176, 193, 202, 203, 205, 206, 214, 228, 231, 232, 243, 249, 250, 254, 259, 269, 274, 280, 282, 287, 297, 302, 303, 304, 315, 317, 321, 325, 328, 331, 338, 359, 360, 365, 366, 401, 406, 408, 410, 420, 438, 441, 444, 449, 458, 468, 476, 506, 521, 525, 531, 558, 565, 571, 573, 586, 587, 590, 597, 820, 825, 827, 828, 849, 850, 860, 867, 909, 917, 951, 951, 958, 962, 965, 973], "ζ = 1/2": [108, 108, 119, 119, 128, 128, 140, 140, 183, 183, 185, 185, 196, 196, 208, 208, 237, 237, 241, 241, 252, 252, 257, 257, 274, 274, 278, 278, 293, 293, 304, 304, 308, 308, 308, 308, 335, 335, 344, 344, 349, 349, 354, 354, 406, 406, 409, 409, 435, 435, 440, 440, 452, 452, 465, 465, 517, 517, 527, 527, 566, 566, 569, 569, 588, 588, 592, 592, 823, 823, 830, 830, 850, 850, 850, 850, 939, 939, 940, 940, 958, 958, 966, 966]}, "(0, 0, ζ)": {"ζ = 0": [0, 0, 0, 94, 121, 143, 148, 165, 172, 173, 198, 199, 199, 202, 204, 205, 216, 217, 238, 245, 248, 258, 259, 261, 271, 271, 272, 278, 279, 302, 306, 308, 310, 312, 318, 325, 326, 334, 336, 336, 361, 364, 375, 395, 396, 398, 404, 405, 410, 413, 438, 448, 451, 451, 481, 506, 511, 517, 524, 530, 531, 559, 571, 576, 586, 591, 599, 620, 818, 825, 826, 827, 849, 854, 874, 874, 882, 889, 898, 953, 956, 959, 966, 1048], "ζ = 1/4": [78, 78, 113, 122, 142, 145, 153, 171, 178, 180, 186, 189, 195, 195, 201, 207, 212, 228, 236, 237, 244, 249, 249, 260, 261, 262, 263, 269, 270, 276, 290, 302, 309, 312, 313, 314, 316, 324, 343, 346, 349, 352, 354, 372, 401, 401, 422, 430, 435, 439, 449, 450, 452, 463, 482, 502, 510, 511, 511, 514, 537, 550, 567, 570, 580, 580, 593, 616, 822, 827, 829, 832, 856, 857, 872, 875, 884, 885, 896, 919, 970, 976, 997, 1043], "ζ = 1/2": [139, 139, 145, 145, 147, 147, 154, 154, 162, 162, 166, 166, 196, 196, 212, 212, 219, 219, 222, 222, 238, 238, 241, 241, 253, 253, 275, 275, 287, 287, 293, 293, 297, 297, 310, 310, 315, 315, 343, 343, 346, 346, 349, 349, 409, 409, 428, 428, 448, 448, 453, 453, 465, 465, 492, 492, 502, 502, 520, 520, 533, 533, 562, 562, 570, 570, 604, 604, 827, 827, 836, 836, 860, 860, 878, 878, 881, 881, 890, 890, 985, 985, 1028, 1028]}}, "density_of_states": {"bin_width_cm-1": 100, "percent_of_modes": [1, 14, 22, 15, 14, 14, 0, 0, 11, 7, 1]}, "mean_frequency_cm-1": 440, "mean_frequency_by_element_cm-1": {"Ca": 236, "Mg": 313, "Si": 591, "O": 486}, "debye_temperature_of_the_mean_frequency_K": 845, "widest_gap_cm-1": 198, "branch_groups": [{"branches": 68, "range_cm-1": [0, 620], "kinetic_energy_percent": {"O": 55, "Ca": 18, "Mg": 18}}, {"branches": 4, "range_cm-1": [818, 836], "kinetic_energy_percent": {"O": 88, "Si": 11}}, {"branches": 12, "range_cm-1": [849, 1048], "kinetic_energy_percent": {"O": 58, "Si": 41}}], "zero_point_energy_meV_per_atom": 81.9, "vibrational_free_energy_meV_per_atom": {"50 K": 82, "100 K": 81, "200 K": 75, "298 K": 62, "600 K": -9, "1000 K": -157}, "vibrational_entropy_J_per_K_mol_atoms": {"50 K": 0.4, "100 K": 2.7, "200 K": 9.2, "298 K": 15.3, "600 K": 29.3, "1000 K": 41.2}, "isochoric_heat_capacity_J_per_K_mol_atoms": {"50 K": 1.3, "100 K": 5.8, "200 K": 13.1, "298 K": 17.3, "600 K": 22.3, "1000 K": 23.9}, "isochoric_specific_heat_at_298_K_J_per_g_K": 0.774, "mean_on_site_force_constant_N_per_m": {"Ca": 152, "Mg": 163, "Si": 746, "O": 280}, "rms_displacement_along_one_axis_at_298_K_Å": {"Ca": 0.075, "Mg": 0.078, "Si": 0.065, "O": 0.078}, "rms_displacement_along_one_axis_at_0_K_Å": {"Ca": 0.045, "Mg": 0.052, "Si": 0.041, "O": 0.054}, "rms_displacement_by_axis_at_298_K_Å": {"Ca": {"a": 0.072, "b": 0.073, "c": 0.08}, "Mg": {"a": 0.083, "b": 0.076, "c": 0.076}, "Si": {"a": 0.069, "b": 0.067, "c": 0.058}, "O": {"a": 0.082, "b": 0.078, "c": 0.074}}}, "measured": ["The measured heat capacity is 17.57 J/(K·mol of atoms), at 298 K (assessed by Robie and Hemingway, U.S. Geological Survey Bulletin 2131, 1995).", "The measured standard entropy is 15.44 J/(K·mol of atoms), at 298 K (assessed by Robie and Hemingway, U.S. Geological Survey Bulletin 2131, 1995).", "A measured heat capacity is at constant pressure, and so tends to lie above one at constant volume. It also includes any share of the spins and of the conduction electrons.", "A measured entropy includes any share of the spins and of the conduction electrons, and what expansion adds, which a value at a fixed volume leaves out.", "Measured: Debye temperature 570 K (monticellite, from elastic constants).", "Measured: heat capacity 29.45 cal/(mol K) (monticellite, 298 K).", "Measured: heat capacity 123 J/(mol K) (monticellite, 298.15 K).", "Measured: standard entropy 109.5 J/(mol K) (monticellite, 298 K).", "Measured: standard entropy 109.6 J/(mol K) (monticellite, 298 K).", "Measured: standard entropy 110.5 J/(mol K), or 15.79 J/(K·mol of atoms) (monticellite, 298 K)."], "ground_state": {"method": "r²SCAN", "program": "dft", "energy_above_hull_meV_per_atom": 0, "magnetic_order": "none"}, "notes_on_the_results": {"notes": ["The zone's boundary is listed only where a wave doubles the cell. The softest mode there has 42% of its kinetic energy on O, 22% on Ca, 19% on Si and 17% on Mg, and moves the atoms mostly along b.", "The remaining notes are on the crystal's structure and ground state.", "Learned potentials relaxed some other structures of this formula and put them higher, and DFT didn't calculate them, so one may still be lower."]}, "run_times": {"this_property": ["r²SCAN single point (28 atoms, 32 k-points): 28 s on 4 vCPUs (AMD EPYC).", "r²SCAN single point, 112 runs: from 7 s (28 atoms, 32 k-points) to 30 s (56 atoms, 16 k-points) on 16 vCPUs, summing to 30 min.", "r²SCAN single point, 48 runs (112 atoms): from 19 s (8 k-points) to 51 s (2×2×2 k-mesh) on 16 vCPUs, summing to 23 min.", "r²SCAN DFPT permittivity and Born charges with their ground state (28 atoms, 24 k-points, further k-points of its own for the field's response): 54 s on 4 vCPUs (Intel Xeon 6975P-C).", "phonopy, phonon spectrum and thermal properties from given force constants (28 atoms): 7 s on 4 vCPUs (AMD EPYC).", "phonopy, phonon density of states from given force constants (28 atoms): 3 s on 4 vCPUs (AMD EPYC).", "phonopy, phonon dispersion from given force constants (28 atoms): 2 s on 4 vCPUs (AMD EPYC).", "Together these used 14 vCPU-hours."]}}